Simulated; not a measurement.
{"formula": "Co2CuGe", "space_group": "I4/mmm", "property": "orbital make-up of the electronic states", "method": {"name": "r²SCAN, with Löwdin's projections of the states", "program": "our DFT code", "known_error": "In our tests on 61 crystals, our DFT code and VASP agreed within 0.05 eV on a centre and 1 point on a share nine times in ten, but another choice of orbitals often changes a share by 10 to 60% of itself, and typically moves a centre by 0.1 eV, or by 0.3 for an early metal's d and 0.7 for a metal's p."}, "notes": ["Our DFT code projects the states on free atoms' orbitals, made orthogonal by Löwdin's method, and our own script averages over energy, so counts and shares are approximate.", "A shell's centre is the mean energy of the middle 80% of its filled states, over all its element's atoms, and its marks are the means around their 10% and 90% points. Its count includes its share of the bonds, so a formally empty shell has one too.", "Energies are from the Fermi level, and states are counted down to −12 eV, or −17 for Ge 4s and Ge 4p. A shell may have gaps between its marks, so its centre is a mean and needn't be a level. Weight in a distant band can pull a mark far out, and the centre too.", "Densities of states are of both spins, and are converged to about 5%, except beside narrow peaks and in dips. Those at the Fermi level are averaged over about 0.1 eV, so beside a steep edge they take in its tail.", "The rest of the states lies in shells that aren't named, such as most elements' outer s, or in no orbital, as between the atoms. Most metals' empty p shells aren't projected on, so their neighbours' counts and shares take in part of that weight.", "The remaining notes are on the crystal's structure and ground state.", "r²SCAN puts the magnetic metals Cr, Fe and Co too low in energy beside many of their compounds, so one that has been made can seem unstable, most of all where that element is among its competing phases.", "r²SCAN can give a metal moments that are too large, or that the real one lacks, and can choose the wrong order."], "values": {"filled_shells": {"Co 3d": {"electrons_per_atom": 8.0, "centre_eV": -1.99, "lower_mark_eV": -4.3, "upper_mark_eV": -0.5}, "Cu 3d": {"electrons_per_atom": 9.7, "centre_eV": -3.21, "lower_mark_eV": -4.6, "upper_mark_eV": -1.5}, "Ge 4s": {"electrons_per_atom": 1.4, "centre_eV": -10.01, "lower_mark_eV": -11.5, "upper_mark_eV": -4.6}, "Ge 4p": {"electrons_per_atom": 3.3, "centre_eV": -4.72, "lower_mark_eV": -7.0, "upper_mark_eV": -1.6}}, "states_at_the_fermi_level_per_eV_per_atom": 0.67, "mean_states_per_eV_per_atom_in_ranges_from_the_fermi_level": {"−1.5 to 0 eV": 1.32, "−0.3 to 0 eV": 0.82, "0 to 0.3 eV": 0.46, "0 to 1.5 eV": 0.54}, "shares_at_the_fermi_level_percent": {"Co 3d": 79, "Cu 3d": 11, "Ge 4p": 4, "Ge 4s": 1, "the rest": 5}, "states_at_the_fermi_level_per_eV_per_atom_of_its_element": {"Co 3d": 1.06, "Cu 3d": 0.28, "Ge 4s": 0.014, "Ge 4p": 0.12}}, "structure": {"cell": {"a": 3.92, "c": 5.914}, "sites": [["Co", "4d", 0, 0.5, 0.25], ["Cu", "2a", 0, 0, 0], ["Ge", "2b", 0, 0, 0.5]], "relaxed_in": "r²SCAN", "starting_structure": "a calculated one from the Alexandria database"}, "ground_state": {"method": "r²SCAN", "program": "our DFT code", "energy_above_hull_meV_per_atom": 113, "magnetic_order": "antiferromagnetic"}, "notes_on_the_results": {"notes": ["Within 1.5 eV of the Fermi level the density of states, per eV and atom and averaged over about 0.1 eV, is highest (1.67) at −1.10 eV. It stays above half of that from −2.68 to −0.18 eV, which reaches beyond those 1.5 eV. Within 1.5 eV of the Fermi level it is lowest (0.29) at +0.40 eV.", "The remaining notes are on the crystal's structure and ground state.", "The crystal's relaxation began in space group Fm-3m with 4 atoms in the primitive cell, and didn't keep that symmetry."]}, "run_times": {"this_property": ["Our DFT code, r²SCAN single point with density of states (8 atoms, 486 k-points, 3,179-point k-mesh for the density of states, spin-polarised): 22 s on 16 vCPUs (AMD EPYC)."]}}